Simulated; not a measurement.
{"formula": "Ba2InCrTe5", "space_group": "Cmc2_1", "property": "Bader charges", "method": {"name": "r²SCAN+rVV10, with Bader's analysis of the density", "program": "our DFT code", "known_error": "In our tests on over 100 crystals, our DFT code's and VASP's mean charges of an element differed by 0.01 e in the median, and by about 0.3 e at most, in perchlorates, where our DFT code's match a calculation with all the electrons."}, "notes": ["Sites are numbered by element in the order of the structure's list, and are given only where an element's atoms differ by 0.05 e or more.", "A Bader charge is not an oxidation state: in a salt it's usually smaller, and in an alloy it also counts how the atoms share the space.", "Our own script averages the atoms' charges, and gives any maximum of the density on a bond between two like atoms of a non-metal or metalloid to those atoms.", "The values leave out spin–orbit coupling.", "The remaining notes are on the crystal's structure and ground state.", "Without a U, the gap in r²SCAN+rVV10 of a compound with moments on an open d shell can be several times too narrow.", "With spin–orbit coupling a gap in r²SCAN+rVV10 is usually too narrow, so it needn't be nearer the real one than the gap without.", "r²SCAN+rVV10 can choose the wrong magnetic order, or give one to a crystal that really has none."], "caution": "The crystal's structure or ground state is in some doubt; see the notes after the results.", "structure": {"cell": {"a": 4.43, "b": 20.129, "c": 13.869}, "sites": [["Ba", "4a", 0, 0.1203, 0], ["Ba", "4a", 0, 0.1341, 0.3749], ["In", "4a", 0, 0.4397, 0.2501], ["Cr", "4a", 0, 0.2082, 0.6642], ["Te", "4a", 0, 0.0633, 0.6285], ["Te", "4a", 0, 0.2875, 0.0364], ["Te", "4a", 0, 0.3028, 0.301], ["Te", "4a", 0, 0.3459, 0.6835], ["Te", "4a", 0, 0.4956, 0.9212]], "relaxed_in": "r²SCAN+rVV10", "starting_structure": "a calculated one from the Alexandria database"}, "values": {"mean_charges_e": {"Ba": 1.4, "In": 0.78, "Cr": 1.07, "Te": -0.93}, "charges_of_unlike_sites_e": {"Te1": -0.67, "Te2": -0.98, "Te3": -0.91, "Te4": -1.13, "Te5": -0.96}, "mean_basin_volumes_Å3": {"Ba": 28.6, "In": 23.3, "Cr": 13.8, "Te": 43.0}}, "ground_state": {"method": "r²SCAN+rVV10", "program": "our DFT code", "energy_above_hull_meV_per_atom": 62, "magnetic_order": "antiferromagnetic"}, "notes_on_the_results": {"notes": ["The remaining notes are on the crystal's structure and ground state.", "The ground state's band edges weren't searched for again with spin–orbit coupling, so its gap with that may be too wide."]}, "run_times": {"this_property": ["Our DFT code, r²SCAN+rVV10 single point with Bader charges (36 atoms, 40 k-points, spin-polarised): 11 min on 16 vCPUs (AMD EPYC)."]}}